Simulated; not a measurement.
{"formula": "Ni7Pt5", "space_group": "C222", "property": "relaxed structure and formation energy", "method": {"name": "r²SCAN", "program": "dft", "known_error": "On magnetic metals in our tests, it missed measured formation enthalpies by 0.08 eV per atom and volumes by 2% on average. Its competing phases and elements may have used any of our builds. Put on one zero, their energies agreed within 0.13 meV per atom in nine of ten, but about one magnetic run in fifty ended in another state."}, "notes": ["A learned potential took the relaxation's first steps, and DFT finished it. No distortion of lower symmetry was looked for, except any that an order of spins or orbitals brings, so the crystal may be unstable against one.", "The values with spin–orbit coupling rest on a further run, with no atom moved and the spins started along c. All the others leave it out.", "The hull is built from a list of measured and predicted phases of these elements, in the same method. Most of those were relaxed by a learned potential and then loosely by DFT, which in a few left the potential's cell as it was.", "In our tests the cohesive energies of 22 transition metals missed by 0.4 eV per atom on average, and a compound carries its elements' errors in proportion.", "The states at the Fermi level are averaged over about 0.1 eV.", "A label such as Ni1 counts that element's sites, in the structure's order.", "The formation energy is relative to ferromagnetic fcc Ni and fcc Pt.", "r²SCAN can give a metal moments that are too large, or that the real one lacks, and can choose the wrong order."], "structure": {"cell": {"a": 5.213, "b": 7.463, "c": 7.971}, "sites": [["Ni", "2a", 0, 0, 0], ["Ni", "4i", 0, 0, 0.3415], ["Ni", "4k", 0.25, 0.25, 0.5016], ["Ni", "4k", 0.25, 0.25, 0.8299], ["Pt", "2b", 0, 0.5, 0], ["Pt", "4j", 0, 0.5, 0.3377], ["Pt", "4k", 0.25, 0.25, 0.17]], "relaxed_in": "r²SCAN", "before_relaxation": {"source": "a calculated one from the Alexandria database", "space_group": "C222", "cell": {"a": 5.258, "b": 7.521, "c": 8.004}, "sites": [["Ni", "2a", 0, 0, 0], ["Ni", "4i", 0, 0, 0.3399], ["Ni", "4k", 0.25, 0.25, 0.5024], ["Ni", "4k", 0.25, 0.25, 0.8293], ["Pt", "2b", 0, 0.5, 0], ["Pt", "4j", 0, 0.5, 0.3377], ["Pt", "4k", 0.25, 0.25, 0.1696]]}}, "values": {"formation_energy_eV_per_atom": -0.081, "energy_above_hull_meV_per_atom": 37, "cohesive_energy_eV_per_atom": 5.16, "band_gap_eV": 0.0, "states_at_fermi_level_per_eV_per_atom": 0.73, "unenhanced_sommerfeld_coefficient_mJ_per_K2_per_mol_of_atoms": 1.72, "density_g_per_cm3": 14.85, "volume_Å3_per_atom": 12.92, "magnetic_order": "ferromagnetic", "kind_of_order_is_decided_in_this_method": true, "net_moment_μB_per_formula_unit": 7.05, "formation_energy_with_spin_orbit_eV_per_atom": -0.076, "band_gap_with_spin_orbit_eV": 0.0, "states_at_fermi_level_with_spin_orbit_per_eV_per_atom": 0.76, "dimensions_of_bonding": 3, "is_polar": false, "nearest_neighbours_Å": {"Ni–Ni": 2.53, "Pt–Pt": 2.59, "Ni–Pt": 2.61}, "neighbours": {"Ni1": "6 Pt (2 at 2.61 and 4 at 2.65 Å) and 6 Ni (4 at 2.65 and 2 at 2.72 Å) [cuboctahedron]", "Ni2": "8 Ni at 2.53 to 2.72 Å and 4 Pt (2 at 2.61 and 2 at 2.65 Å) [cuboctahedron]", "Ni3": "7 Ni (2 at 2.60, 4 at 2.61 and 1 at 2.62 Å) and 5 Pt (2 at 2.61, 2 at 2.62 and 1 at 2.64 Å) [cuboctahedron]", "Ni4": "7 Pt at 2.61 to 2.71 Å and 5 Ni (1 at 2.62 and 4 at 2.65 Å) [cuboctahedron]", "Pt1": "6 Ni (2 at 2.61 and 4 at 2.65 Å) and 6 Pt (4 at 2.65 and 2 at 2.69 Å) [cuboctahedron]", "Pt2": "4 Pt (1 at 2.59, 2 at 2.64 and 1 at 2.69 Å) and 8 Ni (4 at 2.61, 2 at 2.62 and 2 at 2.64 Å) [cuboctahedron]", "Pt3": "8 Ni at 2.61 to 2.71 Å and 4 Pt (2 at 2.64 and 2 at 2.65 Å) [cuboctahedron]"}, "lowest_mixture_of_other_formulas": [{"formula": "NiPt", "space_group": "P4/mmm", "share_of_atoms": 0.667, "formation_energy_eV_per_atom": -0.132, "structure_is_from": "the Materials Project"}, {"formula": "Ni3Pt", "space_group": "Pm-3m", "share_of_atoms": 0.333, "formation_energy_eV_per_atom": -0.09, "structure_is_from": "the Materials Project"}], "energy_above_that_mixture_meV_per_atom": 37}, "notes_on_the_results": {"notes": ["Another structure of this formula, one from Alexandria in space group P2, lies 14 meV per atom below the crystal. That structure has a formation energy of −0.095 eV per atom and 12.9 Å³ per atom, and is listed with 12 atoms in its primitive cell. On its own mesh of k-points, that structure's gap is zero in r²SCAN."]}, "run_times": {"relaxation_and_ground_state": ["The learned potential PET-OMat, first guess at the structure, which DFT may not use (12 atoms): 8 s on 4 vCPUs (Intel Xeon).", "r²SCAN single point, 2 runs (12 atoms): 22 s (288 k-points, light settings) and 50 s (75 k-points, spin-polarised) on 4 vCPUs (Intel Xeon).", "r²SCAN single point, 37 runs (spin-polarised): from 16 s (12 atoms, 288 k-points, light settings) to 2.3 min (24 atoms, 384 k-points) on 16 vCPUs, summing to 38 min.", "r²SCAN relaxation, 5 runs (spin-polarised, 5 steps): from 49 s (12 atoms, 256 k-points) to 6.5 min (24 atoms, 384 k-points) on 16 vCPUs (Intel Xeon), summing to 14 min.", "r²SCAN single point, 2 runs (24 atoms, 144 k-points, spin-polarised, light settings): 13 to 20 min each on 16 vCPUs.", "r²SCAN single point with band energies (12 atoms, 640 k-points, bands at 233 k-points, spin-polarised): 97 s on 16 vCPUs (Intel Xeon).", "r²SCAN single point with density of states (12 atoms, 144 k-points, 1,152-point k-mesh for the density of states, spin-polarised): 49 s on 16 vCPUs (Intel Xeon).", "r²SCAN+SOC single point with density of states (12 atoms, 144 k-points, 1,152-point k-mesh for the density of states): 3.1 min on 16 vCPUs (Intel Xeon).", "Together these used 24 vCPU-hours."]}}